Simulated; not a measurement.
{"formula": "RbLaMgSe3", "space_group": "Cmcm", "property": "effective masses", "method": {"name": "r²SCAN+rVV10 without spin–orbit coupling or phonons, as the bare bands' conductivity masses, averaged over each edge's carriers at 300 K", "program": "The DFT code and BoltzTraP2 26.3.1", "known_error": "In our tests against HSE06 with spin–orbit coupling, r²SCAN's mean masses were 8% off for the electrons of 12 semiconductors and 13% off for the holes of nine, which were mostly too light."}, "notes": ["A carrier's mass is the harmonic mean over directions.", "The distance to the next band is the least at one k-point, among the states within 0.1 eV of the edge.", "Coordinates of k are in the reciprocal axes of the conventional cell.", "The remaining notes are on the crystal's structure and ground state.", "The gap in r²SCAN+rVV10 is typically 20 to 30% too narrow, by our tests."], "values": {"electron_mass_mₑ": 0.78, "electron_masses_by_direction_mₑ": {"along a": 0.48, "along b": 1.1, "along c": 1.2}, "electron_density_of_states_mass_mₑ": 0.82, "effective_density_of_conduction_states_at_300_K_per_cm3": 1.9e+19, "conduction_bottom_at": "zone-boundary point k = (0, 1, 0)", "distance_to_the_next_conduction_band_eV": 0.21, "hole_mass_mₑ": 2.4, "hole_masses_by_direction_mₑ": {"along a": 1.1, "along b": 4.5, "along c": 9.3}, "hole_density_of_states_mass_mₑ": 6.5, "effective_density_of_valence_states_at_300_K_per_cm3": 4.1e+20, "valence_top_at": "Γ", "distance_to_the_next_valence_band_eV": 0.0}, "structure": {"cell": {"a": 4.402, "b": 14.842, "c": 11.677}, "sites": [["Rb", "4c", 0, 0.2566, 0.25], ["La", "4a", 0, 0, 0], ["Mg", "4c", 0, 0.5372, 0.25], ["Se", "4c", 0, 0.9393, 0.25], ["Se", "8f", 0, 0.3724, 0.5665]], "relaxed_in": "r²SCAN+rVV10", "starting_structure": "a calculated one from the Alexandria database"}, "ground_state": {"method": "r²SCAN+rVV10", "program": "dft", "energy_above_hull_meV_per_atom": 49, "magnetic_order": "none"}, "run_times": {"this_property": ["r²SCAN+rVV10 single point with band energies, 5 runs (12 atoms, 24 k-points): from 11 s (bands at 40 k-points) to 62 s (bands at 320 k-points) on 16 vCPUs (Intel Xeon), summing to 3.4 min.", "r²SCAN+rVV10 single point with band energies (12 atoms, 24 k-points, bands at 1 k-point): 11 s on 4 vCPUs (Intel Xeon).", "BoltzTraP2, band interpolation and Boltzmann transport (12 atoms, 8 bands, 470 irreducible k-points): 6 s on 4 vCPUs (AMD EPYC).", "Together these used 55 vCPU-minutes."]}}